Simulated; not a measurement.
{"series": "A radical breaks one of a surface atom's bonds (the etchant: CF₃; the atom's end groups: F; the atom's bonds to the solid: 3; the atom that the radical attacks: the reacting one; the kind of bond: one to the solid)", "what_changes": "the surface and its site, and where an atom has unlike bonds the one that breaks", "about": "These values are gathered from the members' own records, and the series may have further members that aren't given here. A pair of members is compared in the methods that have both. The methods disagree on it if two put it in opposite orders, each by more than any stated margin, and it's otherwise too close to tell if one is within that margin. Signs are counted likewise. A percentage is null where the mean size is within the margin. Agreement between methods doesn't show that they're right.", "quantities": [{"quantity": "the barrier from the lowest earlier minimum on the surface to the saddle, in eV", "methods_and_checks": ["Plane-wave PAW DFT on slabs in VASP 6.6.1, with no zero-point terms. A learned potential proposed the structures, r²SCAN+rVV10 converged them, and any other method is a single point on those. For five abstractions of H from silanes and germane by H or Br atoms in the gas, whose measured activation energies are 0.03 to 0.22 eV, r²SCAN+rVV10 and HSE06-D3(BJ) gave no barrier, and CCSD(T) on r²SCAN+rVV10's paths was 67% too low, so all missed our mark. The highest step of one atom's removal didn't predict the measured activation energies of eight whole etches of Si and SiO₂, and missed our mark. Three of those, all by halogens or their atoms, had a stage for which no path to a stable product was found, and the other five were off by 0.8 eV on average (about 80%). These checks, and any counts of repeated searches, are from calculations in our DFT code, another code. The quickest 26 of 28 steps that were searched afresh in both codes had the same sort of outcome, though in one a search found only a part of the path. Their r²SCAN+rVV10 barriers and other energies differed by a mean 0.018 eV (under 2%), and by at most 0.05 eV but for two reaction energies (0.13 and 0.28 eV), whose searches probably found different products. The other 2 weren't compared. RPBE has no dispersion term, so can put a state that dispersion binds, as it does a large adsorbed molecule, far too high. The methods' agreement is therefore also counted without it. A value “on a cluster” is a hybrid's on the slab, corrected to the named method on a cluster that is cut from it, and so isn't independent of that hybrid's."], "members": [{"member": "Si(100)-(2×1), with one F on each dimer atom; site 1; (*Si)₂(*SiF)SiF; bond to *Si (a back bond)", "note": "Its own record lists a doubt. A search for the etchant's first reaction there has a record of its own. Its path was found by leading the etchant in along one line, and a free one may react elsewhere first.", "r²SCAN+rVV10": 0.49, "HSE06-D3(BJ)": 0.6, "rev-vdW-DF2": 0.38, "RPBE": 0.71, "ωB97M-V on a cluster": 0.6}, {"member": "Si(100)-(2×1), with one F on each dimer atom; site 1; (*Si)₂(*SiF)SiF; bond to *SiF (a dimer bond)", "note": "Its own record lists a doubt.", "r²SCAN+rVV10": 0.38, "HSE06-D3(BJ)": 0.5, "rev-vdW-DF2": 0.27, "RPBE": 0.48, "ωB97M-V on a cluster": 0.5}, {"member": "amorphous SiO₂ with 4.1 F per nm²; site 1; (*O)₃SiF; bond to *O (a back bond)", "note": "Its own record lists a doubt.", "r²SCAN+rVV10": 2.72, "HSE06-D3(BJ)": 2.89, "rev-vdW-DF2": 2.42, "RPBE": 2.38, "ωB97M-V on a cluster": 2.84}, {"member": "α-cristobalite SiO₂(101) with 4.9 F per nm²; site 1; (*O)₃SiF; bond to *O (a back bond)", "note": "Its own record lists a doubt.", "r²SCAN+rVV10": 2.57, "HSE06-D3(BJ)": 2.74, "rev-vdW-DF2": 2.3, "RPBE": 2.44, "ωB97M-V on a cluster": 2.7}], "agreement": {"margin": 0.03, "all methods but RPBE and ωB97M-V on a cluster": {"on_each_member's_sign": {"agree": 4, "disagree": 0}, "on_each_pair's_order": {"agree": 6, "disagree": 0}}, "all methods": {"on_each_member's_sign": {"agree": 4, "disagree": 0}, "on_each_pair's_order": {"agree": 5, "disagree": 1}}, "HSE06-D3(BJ) against r²SCAN+rVV10": {"on_each_member's_sign": {"agree": 4, "disagree": 0}, "on_each_pair's_order": {"agree": 6, "disagree": 0}, "mean_difference": 0.143, "mean_absolute_difference_as_percent_of_the_mean_size": 9.3, "mean_absolute_difference_in_changes_between_members_as_percent_of_their_mean_size": 2.5}, "rev-vdW-DF2 against r²SCAN+rVV10": {"on_each_member's_sign": {"agree": 4, "disagree": 0}, "on_each_pair's_order": {"agree": 6, "disagree": 0}, "mean_difference": -0.198, "mean_absolute_difference_as_percent_of_the_mean_size": 12.8, "mean_absolute_difference_in_changes_between_members_as_percent_of_their_mean_size": 8.0}, "RPBE against r²SCAN+rVV10": {"on_each_member's_sign": {"agree": 4, "disagree": 0}, "on_each_pair's_order": {"agree": 5, "disagree": 1}, "mean_difference": -0.0375, "mean_absolute_difference_as_percent_of_the_mean_size": 12.8, "mean_absolute_difference_in_changes_between_members_as_percent_of_their_mean_size": 21.0}, "ωB97M-V on a cluster against r²SCAN+rVV10": {"on_each_member's_sign": {"agree": 4, "disagree": 0}, "on_each_pair's_order": {"agree": 6, "disagree": 0}, "mean_difference": 0.12, "mean_absolute_difference_as_percent_of_the_mean_size": 7.8, "mean_absolute_difference_in_changes_between_members_as_percent_of_their_mean_size": 0.7}}}, {"quantity": "the largest rise on the whole way from the reactants to the products, any desorption included, in eV", "methods_and_checks": ["Plane-wave PAW DFT on slabs in VASP 6.6.1, with no zero-point terms. A learned potential proposed the structures, r²SCAN+rVV10 converged them, and any other method is a single point on those. For five abstractions of H from silanes and germane by H or Br atoms in the gas, whose measured activation energies are 0.03 to 0.22 eV, r²SCAN+rVV10 and HSE06-D3(BJ) gave no barrier, and CCSD(T) on r²SCAN+rVV10's paths was 67% too low, so all missed our mark. The highest step of one atom's removal didn't predict the measured activation energies of eight whole etches of Si and SiO₂, and missed our mark. Three of those, all by halogens or their atoms, had a stage for which no path to a stable product was found, and the other five were off by 0.8 eV on average (about 80%). These checks, and any counts of repeated searches, are from calculations in our DFT code, another code. The quickest 26 of 28 steps that were searched afresh in both codes had the same sort of outcome, though in one a search found only a part of the path. Their r²SCAN+rVV10 barriers and other energies differed by a mean 0.018 eV (under 2%), and by at most 0.05 eV but for two reaction energies (0.13 and 0.28 eV), whose searches probably found different products. The other 2 weren't compared. RPBE has no dispersion term, so can put a state that dispersion binds, as it does a large adsorbed molecule, far too high. The methods' agreement is therefore also counted without it. A value “on a cluster” is a hybrid's on the slab, corrected to the named method on a cluster that is cut from it, and so isn't independent of that hybrid's."], "members": [{"member": "Si(100)-(2×1), with one F on each dimer atom; site 1; (*Si)₂(*SiF)SiF; bond to *Si (a back bond)", "note": "Its own record lists a doubt. A search for the etchant's first reaction there has a record of its own. Its path was found by leading the etchant in along one line, and a free one may react elsewhere first.", "r²SCAN+rVV10": 0.49, "HSE06-D3(BJ)": 0.6, "rev-vdW-DF2": 0.38, "RPBE": 0.96, "ωB97M-V on a cluster": 0.6}, {"member": "Si(100)-(2×1), with one F on each dimer atom; site 1; (*Si)₂(*SiF)SiF; bond to *SiF (a dimer bond)", "note": "Its own record lists a doubt.", "r²SCAN+rVV10": 0.38, "HSE06-D3(BJ)": 0.5, "rev-vdW-DF2": 0.27, "RPBE": 0.73, "ωB97M-V on a cluster": 0.5}, {"member": "amorphous SiO₂ with 4.1 F per nm²; site 1; (*O)₃SiF; bond to *O (a back bond)", "note": "Its own record lists a doubt.", "r²SCAN+rVV10": 2.72, "HSE06-D3(BJ)": 2.89, "rev-vdW-DF2": 2.42, "RPBE": 2.63, "ωB97M-V on a cluster": 2.84}, {"member": "α-cristobalite SiO₂(101) with 4.9 F per nm²; site 1; (*O)₃SiF; bond to *O (a back bond)", "note": "Its own record lists a doubt.", "r²SCAN+rVV10": 2.57, "HSE06-D3(BJ)": 2.74, "rev-vdW-DF2": 2.3, "RPBE": 2.62, "ωB97M-V on a cluster": 2.7}], "agreement": {"margin": 0.03, "all methods but RPBE and ωB97M-V on a cluster": {"on_each_member's_sign": {"agree": 4, "disagree": 0}, "on_each_pair's_order": {"agree": 6, "disagree": 0}}, "all methods": {"on_each_member's_sign": {"agree": 4, "disagree": 0}, "on_each_pair's_order": {"agree": 5, "disagree": 0, "too_close_to_tell": 1}}, "HSE06-D3(BJ) against r²SCAN+rVV10": {"on_each_member's_sign": {"agree": 4, "disagree": 0}, "on_each_pair's_order": {"agree": 6, "disagree": 0}, "mean_difference": 0.143, "mean_absolute_difference_as_percent_of_the_mean_size": 9.3, "mean_absolute_difference_in_changes_between_members_as_percent_of_their_mean_size": 2.5}, "rev-vdW-DF2 against r²SCAN+rVV10": {"on_each_member's_sign": {"agree": 4, "disagree": 0}, "on_each_pair's_order": {"agree": 6, "disagree": 0}, "mean_difference": -0.198, "mean_absolute_difference_as_percent_of_the_mean_size": 12.8, "mean_absolute_difference_in_changes_between_members_as_percent_of_their_mean_size": 8.0}, "RPBE against r²SCAN+rVV10": {"on_each_member's_sign": {"agree": 4, "disagree": 0}, "on_each_pair's_order": {"agree": 5, "disagree": 0, "too_close_to_tell": 1}, "mean_difference": 0.195, "mean_absolute_difference_as_percent_of_the_mean_size": 15.6, "mean_absolute_difference_in_changes_between_members_as_percent_of_their_mean_size": 21.8}, "ωB97M-V on a cluster against r²SCAN+rVV10": {"on_each_member's_sign": {"agree": 4, "disagree": 0}, "on_each_pair's_order": {"agree": 6, "disagree": 0}, "mean_difference": 0.12, "mean_absolute_difference_as_percent_of_the_mean_size": 7.8, "mean_absolute_difference_in_changes_between_members_as_percent_of_their_mean_size": 0.7}}}, {"quantity": "the saddle's energy from the gas, in eV", "methods_and_checks": ["Plane-wave PAW DFT on slabs in VASP 6.6.1, with no zero-point terms. A learned potential proposed the structures, r²SCAN+rVV10 converged them, and any other method is a single point on those. For five abstractions of H from silanes and germane by H or Br atoms in the gas, whose measured activation energies are 0.03 to 0.22 eV, r²SCAN+rVV10 and HSE06-D3(BJ) gave no barrier, and CCSD(T) on r²SCAN+rVV10's paths was 67% too low, so all missed our mark. The highest step of one atom's removal didn't predict the measured activation energies of eight whole etches of Si and SiO₂, and missed our mark. Three of those, all by halogens or their atoms, had a stage for which no path to a stable product was found, and the other five were off by 0.8 eV on average (about 80%). These checks, and any counts of repeated searches, are from calculations in our DFT code, another code. The quickest 26 of 28 steps that were searched afresh in both codes had the same sort of outcome, though in one a search found only a part of the path. Their r²SCAN+rVV10 barriers and other energies differed by a mean 0.018 eV (under 2%), and by at most 0.05 eV but for two reaction energies (0.13 and 0.28 eV), whose searches probably found different products. The other 2 weren't compared. RPBE has no dispersion term, so can put a state that dispersion binds, as it does a large adsorbed molecule, far too high. The methods' agreement is therefore also counted without it. A value “on a cluster” is a hybrid's on the slab, corrected to the named method on a cluster that is cut from it, and so isn't independent of that hybrid's."], "members": [{"member": "Si(100)-(2×1), with one F on each dimer atom; site 1; (*Si)₂(*SiF)SiF; bond to *Si (a back bond)", "note": "Its own record lists a doubt. A search for the etchant's first reaction there has a record of its own. Its path was found by leading the etchant in along one line, and a free one may react elsewhere first.", "r²SCAN+rVV10": 0.19, "HSE06-D3(BJ)": 0.44, "rev-vdW-DF2": 0.18, "RPBE": 0.96, "ωB97M-V on a cluster": 0.41}, {"member": "Si(100)-(2×1), with one F on each dimer atom; site 1; (*Si)₂(*SiF)SiF; bond to *SiF (a dimer bond)", "note": "Its own record lists a doubt.", "r²SCAN+rVV10": 0.08, "HSE06-D3(BJ)": 0.34, "rev-vdW-DF2": 0.07, "RPBE": 0.73, "ωB97M-V on a cluster": 0.31}, {"member": "amorphous SiO₂ with 4.1 F per nm²; site 1; (*O)₃SiF; bond to *O (a back bond)", "note": "Its own record lists a doubt.", "r²SCAN+rVV10": 2.37, "HSE06-D3(BJ)": 2.64, "rev-vdW-DF2": 2.14, "RPBE": 2.63, "ωB97M-V on a cluster": 2.58}, {"member": "α-cristobalite SiO₂(101) with 4.9 F per nm²; site 1; (*O)₃SiF; bond to *O (a back bond)", "note": "Its own record lists a doubt.", "r²SCAN+rVV10": 2.36, "HSE06-D3(BJ)": 2.61, "rev-vdW-DF2": 2.15, "RPBE": 2.62, "ωB97M-V on a cluster": 2.55}], "agreement": {"margin": 0.03, "all methods but RPBE and ωB97M-V on a cluster": {"on_each_member's_sign": {"agree": 4, "disagree": 0}, "on_each_pair's_order": {"agree": 5, "disagree": 0, "too_close_to_tell": 1}}, "all methods": {"on_each_member's_sign": {"agree": 4, "disagree": 0}, "on_each_pair's_order": {"agree": 5, "disagree": 0, "too_close_to_tell": 1}}, "HSE06-D3(BJ) against r²SCAN+rVV10": {"on_each_member's_sign": {"agree": 4, "disagree": 0}, "on_each_pair's_order": {"agree": 5, "disagree": 0, "too_close_to_tell": 1}, "mean_difference": 0.258, "mean_absolute_difference_as_percent_of_the_mean_size": 20.6, "mean_absolute_difference_in_changes_between_members_as_percent_of_their_mean_size": 0.8}, "rev-vdW-DF2 against r²SCAN+rVV10": {"on_each_member's_sign": {"agree": 4, "disagree": 0}, "on_each_pair's_order": {"agree": 5, "disagree": 0, "too_close_to_tell": 1}, "mean_difference": -0.115, "mean_absolute_difference_as_percent_of_the_mean_size": 9.2, "mean_absolute_difference_in_changes_between_members_as_percent_of_their_mean_size": 9.5}, "RPBE against r²SCAN+rVV10": {"on_each_member's_sign": {"agree": 4, "disagree": 0}, "on_each_pair's_order": {"agree": 5, "disagree": 0, "too_close_to_tell": 1}, "mean_difference": 0.485, "mean_absolute_difference_as_percent_of_the_mean_size": 38.8, "mean_absolute_difference_in_changes_between_members_as_percent_of_their_mean_size": 21.2}, "ωB97M-V on a cluster against r²SCAN+rVV10": {"on_each_member's_sign": {"agree": 4, "disagree": 0}, "on_each_pair's_order": {"agree": 5, "disagree": 0, "too_close_to_tell": 1}, "mean_difference": 0.212, "mean_absolute_difference_as_percent_of_the_mean_size": 17.0, "mean_absolute_difference_in_changes_between_members_as_percent_of_their_mean_size": 1.4}}}, {"quantity": "the adsorption energy, in eV", "methods_and_checks": ["Plane-wave PAW DFT on slabs in VASP 6.6.1, with no zero-point terms. A learned potential proposed the structures, r²SCAN+rVV10 converged them, and any other method is a single point on those. For five abstractions of H from silanes and germane by H or Br atoms in the gas, whose measured activation energies are 0.03 to 0.22 eV, r²SCAN+rVV10 and HSE06-D3(BJ) gave no barrier, and CCSD(T) on r²SCAN+rVV10's paths was 67% too low, so all missed our mark. The highest step of one atom's removal didn't predict the measured activation energies of eight whole etches of Si and SiO₂, and missed our mark. Three of those, all by halogens or their atoms, had a stage for which no path to a stable product was found, and the other five were off by 0.8 eV on average (about 80%). These checks, and any counts of repeated searches, are from calculations in our DFT code, another code. The quickest 26 of 28 steps that were searched afresh in both codes had the same sort of outcome, though in one a search found only a part of the path. Their r²SCAN+rVV10 barriers and other energies differed by a mean 0.018 eV (under 2%), and by at most 0.05 eV but for two reaction energies (0.13 and 0.28 eV), whose searches probably found different products. The other 2 weren't compared. RPBE has no dispersion term, so can put a state that dispersion binds, as it does a large adsorbed molecule, far too high. The methods' agreement is therefore also counted without it. A value “on a cluster” is a hybrid's on the slab, corrected to the named method on a cluster that is cut from it, and so isn't independent of that hybrid's."], "members": [{"member": "Si(100)-(2×1), with one F on each dimer atom; site 1; (*Si)₂(*SiF)SiF; bond to *Si (a back bond)", "note": "Its own record lists a doubt. A search for the etchant's first reaction there has a record of its own.", "r²SCAN+rVV10": -0.3, "HSE06-D3(BJ)": -0.16, "rev-vdW-DF2": -0.2, "RPBE": 0.24, "ωB97M-V on a cluster": -0.19}, {"member": "Si(100)-(2×1), with one F on each dimer atom; site 1; (*Si)₂(*SiF)SiF; bond to *SiF (a dimer bond)", "note": "Its own record lists a doubt.", "r²SCAN+rVV10": -0.3, "HSE06-D3(BJ)": -0.16, "rev-vdW-DF2": -0.2, "RPBE": 0.25, "ωB97M-V on a cluster": -0.18}, {"member": "amorphous SiO₂ with 4.1 F per nm²; site 1; (*O)₃SiF; bond to *O (a back bond)", "note": "Its own record lists a doubt.", "r²SCAN+rVV10": -0.35, "HSE06-D3(BJ)": -0.25, "rev-vdW-DF2": -0.28, "RPBE": 0.25, "ωB97M-V on a cluster": -0.27}, {"member": "α-cristobalite SiO₂(101) with 4.9 F per nm²; site 1; (*O)₃SiF; bond to *O (a back bond)", "note": "Its own record lists a doubt.", "r²SCAN+rVV10": -0.2, "HSE06-D3(BJ)": -0.13, "rev-vdW-DF2": -0.15, "RPBE": 0.17, "ωB97M-V on a cluster": -0.15}], "agreement": {"margin": 0.03, "all methods but RPBE and ωB97M-V on a cluster": {"on_each_member's_sign": {"agree": 4, "disagree": 0}, "on_each_pair's_order": {"agree": 3, "disagree": 0, "too_close_to_tell": 3}}, "all methods": {"on_each_member's_sign": {"agree": 0, "disagree": 4}, "on_each_pair's_order": {"agree": 0, "disagree": 3, "too_close_to_tell": 3}}, "HSE06-D3(BJ) against r²SCAN+rVV10": {"on_each_member's_sign": {"agree": 4, "disagree": 0}, "on_each_pair's_order": {"agree": 3, "disagree": 0, "too_close_to_tell": 3}, "mean_difference": 0.112, "mean_absolute_difference_as_percent_of_the_mean_size": 39.1, "mean_absolute_difference_in_changes_between_members_as_percent_of_their_mean_size": 55.6}, "rev-vdW-DF2 against r²SCAN+rVV10": {"on_each_member's_sign": {"agree": 4, "disagree": 0}, "on_each_pair's_order": {"agree": 5, "disagree": 0, "too_close_to_tell": 1}, "mean_difference": 0.08, "mean_absolute_difference_as_percent_of_the_mean_size": 27.8, "mean_absolute_difference_in_changes_between_members_as_percent_of_their_mean_size": 40.0}, "RPBE against r²SCAN+rVV10": {"on_each_member's_sign": {"agree": 0, "disagree": 4}, "on_each_pair's_order": {"agree": 0, "disagree": 3, "too_close_to_tell": 3}, "mean_difference": 0.515, "mean_absolute_difference_as_percent_of_the_mean_size": 179.1, "mean_absolute_difference_in_changes_between_members_as_percent_of_their_mean_size": 155.6}, "ωB97M-V on a cluster against r²SCAN+rVV10": {"on_each_member's_sign": {"agree": 4, "disagree": 0}, "on_each_pair's_order": {"agree": 4, "disagree": 0, "too_close_to_tell": 2}, "mean_difference": 0.09, "mean_absolute_difference_as_percent_of_the_mean_size": 31.3, "mean_absolute_difference_in_changes_between_members_as_percent_of_their_mean_size": 53.3}}}, {"quantity": "the reaction energy, in eV", "methods_and_checks": ["Plane-wave PAW DFT on slabs in VASP 6.6.1, with no zero-point terms. A learned potential proposed the structures, r²SCAN+rVV10 converged them, and any other method is a single point on those. For five abstractions of H from silanes and germane by H or Br atoms in the gas, whose measured activation energies are 0.03 to 0.22 eV, r²SCAN+rVV10 and HSE06-D3(BJ) gave no barrier, and CCSD(T) on r²SCAN+rVV10's paths was 67% too low, so all missed our mark. The highest step of one atom's removal didn't predict the measured activation energies of eight whole etches of Si and SiO₂, and missed our mark. Three of those, all by halogens or their atoms, had a stage for which no path to a stable product was found, and the other five were off by 0.8 eV on average (about 80%). These checks, and any counts of repeated searches, are from calculations in our DFT code, another code. The quickest 26 of 28 steps that were searched afresh in both codes had the same sort of outcome, though in one a search found only a part of the path. Their r²SCAN+rVV10 barriers and other energies differed by a mean 0.018 eV (under 2%), and by at most 0.05 eV but for two reaction energies (0.13 and 0.28 eV), whose searches probably found different products. The other 2 weren't compared. RPBE has no dispersion term, so can put a state that dispersion binds, as it does a large adsorbed molecule, far too high. The methods' agreement is therefore also counted without it. A value “on a cluster” is a hybrid's on the slab, corrected to the named method on a cluster that is cut from it, and so isn't independent of that hybrid's."], "members": [{"member": "Si(100)-(2×1), with one F on each dimer atom; site 1; (*Si)₂(*SiF)SiF; bond to *Si (a back bond)", "note": "Its own record lists a doubt. A search for the etchant's first reaction there has a record of its own.", "r²SCAN+rVV10": -0.64, "HSE06-D3(BJ)": -0.45, "rev-vdW-DF2": -0.7, "RPBE": 0.06, "ωB97M-V on a cluster": -0.61}, {"member": "Si(100)-(2×1), with one F on each dimer atom; site 1; (*Si)₂(*SiF)SiF; bond to *SiF (a dimer bond)", "note": "Its own record lists a doubt.", "r²SCAN+rVV10": -1.0, "HSE06-D3(BJ)": -0.86, "rev-vdW-DF2": -0.99, "RPBE": -0.23, "ωB97M-V on a cluster": -1.04}, {"member": "amorphous SiO₂ with 4.1 F per nm²; site 1; (*O)₃SiF; bond to *O (a back bond)", "note": "Its own record lists a doubt. It's to the lowest product found, which is at another bond or site than the path. The path's own is +1.61 eV in r²SCAN+rVV10.", "r²SCAN+rVV10": 1.5, "HSE06-D3(BJ)": 1.47, "rev-vdW-DF2": 1.39, "RPBE": 1.28}, {"member": "α-cristobalite SiO₂(101) with 4.9 F per nm²; site 1; (*O)₃SiF; bond to *O (a back bond)", "note": "Its own record lists a doubt.", "r²SCAN+rVV10": 2.21, "HSE06-D3(BJ)": 2.33, "rev-vdW-DF2": 2.12, "RPBE": 2.47, "ωB97M-V on a cluster": 2.23}], "agreement": {"margin": 0.03, "all methods but RPBE and ωB97M-V on a cluster": {"on_each_member's_sign": {"agree": 4, "disagree": 0}, "on_each_pair's_order": {"agree": 6, "disagree": 0}}, "all methods": {"on_each_member's_sign": {"agree": 3, "disagree": 1}, "on_each_pair's_order": {"agree": 6, "disagree": 0}}, "HSE06-D3(BJ) against r²SCAN+rVV10": {"on_each_member's_sign": {"agree": 4, "disagree": 0}, "on_each_pair's_order": {"agree": 6, "disagree": 0}, "mean_difference": 0.105, "mean_absolute_difference_as_percent_of_the_mean_size": 9.0, "mean_absolute_difference_in_changes_between_members_as_percent_of_their_mean_size": 5.8}, "rev-vdW-DF2 against r²SCAN+rVV10": {"on_each_member's_sign": {"agree": 4, "disagree": 0}, "on_each_pair's_order": {"agree": 6, "disagree": 0}, "mean_difference": -0.0625, "mean_absolute_difference_as_percent_of_the_mean_size": 5.0, "mean_absolute_difference_in_changes_between_members_as_percent_of_their_mean_size": 3.3}, "RPBE against r²SCAN+rVV10": {"on_each_member's_sign": {"agree": 3, "disagree": 1}, "on_each_pair's_order": {"agree": 6, "disagree": 0}, "mean_difference": 0.378, "mean_absolute_difference_as_percent_of_the_mean_size": 36.4, "mean_absolute_difference_in_changes_between_members_as_percent_of_their_mean_size": 29.0}, "ωB97M-V on a cluster against r²SCAN+rVV10": {"on_each_member's_sign": {"agree": 3, "disagree": 0}, "on_each_pair's_order": {"agree": 3, "disagree": 0}, "mean_difference": 0.00333, "mean_absolute_difference_as_percent_of_the_mean_size": 2.3, "mean_absolute_difference_in_changes_between_members_as_percent_of_their_mean_size": 2.2}}}]}